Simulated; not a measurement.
{"formula": "BaUO3", "space_group": "Imma", "property": "effective masses", "method": {"name": "r²SCAN+U without spin–orbit coupling or phonons, as the bare bands' conductivity masses, averaged over each edge's carriers at 300 K", "program": "The DFT code and BoltzTraP2 26.3.1"}, "notes": ["A carrier's mass is the harmonic mean over directions.", "The distance to the next band is the least at one k-point, among the states within 0.1 eV of the edge.", "The moments are held in their order, which a real crystal may have lost at 300 K. Another order, even of nearly the same energy, can halve or double a heavy mass.", "These masses can depend strongly on the U, and with the same U two codes differed by a quarter in one of our tests. Real carriers in such a crystal may hop as small polarons, which are left out.", "In reality an actinide's 5f bands are much changed by spin–orbit coupling and by correlation, which are left out, so the figures for any edge that is made of them are only a rough guide.", "The remaining notes are on the crystal's structure and ground state.", "The ground state's moments on uranium are the spins alone, without the orbital moments that spin–orbit coupling brings. The real moments on uranium, and their order, may be quite different, or they may vanish.", "In our tests on UO₂, CeO₂ and CeF₃, the gap in r²SCAN+U was about 1 to 3 eV too narrow (against the measured gaps in Chen and Kaltsoyannis, J. Phys. Chem. C 126, 11426, 2022; Lukens et al., Chemical Science, 2023; and Itoh et al., Journal of Luminescence, 2009).", "With spin–orbit coupling a gap in r²SCAN+U is usually too narrow, so it needn't be nearer the real one than the gap without.", "r²SCAN+U can choose the wrong magnetic order, or give one to a crystal that really has none."], "caution": "Some of these results are doubtful; see the notes after them.", "structure": {"cell": {"a": 6.236, "b": 8.8, "c": 6.323}, "sites": [["Ba", "4e", 0, 0.25, 0.488], ["U", "4a", 0, 0, 0], ["O", "4e", 0, 0.25, 0.9158], ["O", "8g", 0.25, 0.0503, 0.25]], "relaxed_in": "r²SCAN+U (U = 1 eV on uranium)", "starting_structure": "a calculated one from the Alexandria database"}, "values": {"electron_mass_mₑ": 3.1, "electron_masses_by_direction_mₑ": {"along b": 2.7, "along c": 2.9, "along a": 3.9}, "electron_density_of_states_mass_mₑ": 2.6, "effective_density_of_conduction_states_at_300_K_per_cm3": 1.1e+20, "distance_to_the_next_conduction_band_of_its_spin_eV": 0.02, "hole_mass_mₑ": 5.8, "hole_masses_by_direction_mₑ": {"along b": 2.9, "along c": 11, "along a": 12}, "hole_density_of_states_mass_mₑ": 5.9, "effective_density_of_valence_states_at_300_K_per_cm3": 3.6e+20, "distance_to_the_next_valence_band_of_its_spin_eV": 0.1}, "ground_state": {"method": "r²SCAN+U", "program": "dft", "energy_above_hull_meV_per_atom": 0, "magnetic_order": "antiferromagnetic"}, "notes_on_the_results": {"notes": ["The gap of these bands, 1.50 eV, is well under HSE06's, 2.69, so their edges may be other states than the real ones, or have other shapes.", "The magnetic cell is twice as large as the crystal's primitive cell. That folds the bands, so the next band can be the same one, brought from another wavevector."], "on_the_method": {"known_error": "We have no test on magnets or on bands as narrow as its electrons' and holes', whose masses depend strongly on the functional and the U, and whose real carriers often hop as small polarons."}}, "run_times": {"this_property": ["r²SCAN+U single point with band energies, 5 runs (20 atoms, 108 k-points, spin-polarised): from 46 s (bands at 36 k-points) to 4.7 min (bands at 320 k-points) on 16 vCPUs (Intel Xeon), summing to 12 min.", "BoltzTraP2, band interpolation and Boltzmann transport (20 atoms, 18 bands, 333 irreducible k-points): 7 s on 4 vCPUs (AMD EPYC).", "Together these used 3.3 vCPU-hours."]}}